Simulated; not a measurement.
{"formula": "Na3Gd(CO3)3", "space_group": "Ama2", "property": "refractive index and optical absorption", "method": {"name": "r²SCAN by independent particles, moved to HSE06's gap, without excitons, local fields, phonons or spin–orbit coupling", "program": "dft", "known_error": "We have no test on magnets, and in our tests on 54 other crystals with direct gaps over 1.2 eV, it missed the refractive index measured below the gap by 3% on average."}, "notes": ["In a magnet one shift for all transitions is crude, and those within an ion's own shell, which colour many such crystals, are missing. r²SCAN misplaces the f levels of Gd, so the transitions from or to them are unreliable.", "The onsets share the error of HSE06's gap. In our tests on 19 crystals other than halides to which it gave over 6 eV, HSE06 missed the measured gap, mostly an edge of absorption, by 0.65 eV on average, and was usually too narrow.", "The remaining notes are on the crystal's structure and ground state.", "The gap in r²SCAN is typically 20 to 30% too narrow, by our tests.", "r²SCAN can choose the wrong magnetic order, or give one to a crystal that really has none."], "caution": "The crystal's structure or ground state is in some doubt; see the notes after the results.", "values": {"refractive_index_at_long_wavelengths": 1.57, "electronic_permittivity": 2.47, "refractive_index_at_589_nm": 1.58, "refractive_index_at_589_nm_by_polarisation": {"along a": 1.59, "along b": 1.61, "along c": 1.55}, "birefringence_at_long_wavelengths": 0.053, "birefringence_at_589_nm": 0.055, "abbe_number": 72, "onset_of_direct_absorption_at_1_per_μm_eV": 6.87, "onset_above_band_gap_eV": 0.11, "onset_of_direct_absorption_at_10_per_μm_eV": 8.29, "direct_absorption_at_589_nm_per_μm": 0, "efficiency_of_an_ideal_solar_cell_0.5_μm_thick_by_direct_absorption_percent": 0.0}, "structure": {"cell": {"a": 9.917, "b": 10.948, "c": 7.088}, "sites": [["Na", "4a", 0, 0, 0], ["Na", "4b", 0.25, 0.0181, 0.3167], ["Na", "4b", 0.25, 0.2955, 0.4301], ["Gd", "4b", 0.25, 0.2279, 0.9291], ["C", "4b", 0.25, 0.0122, 0.702], ["C", "8c", 0.0013, 0.2947, 0.7563], ["O", "4b", 0.25, 0.0097, 0.8864], ["O", "4b", 0.25, 0.1169, 0.6215], ["O", "4b", 0.25, 0.4128, 0.108], ["O", "8c", 0.0119, 0.1935, 0.8447], ["O", "8c", 0.1093, 0.3589, 0.7303], ["O", "8c", 0.1134, 0.1662, 0.1982]], "relaxed_in": "r²SCAN", "starting_structure": "a measured one from the Crystallography Open Database"}, "ground_state": {"method": "r²SCAN", "program": "dft", "energy_above_hull_meV_per_atom": 0, "magnetic_order": "ferromagnetic", "kind_of_order_is_decided_in_this_method": false}, "notes_on_the_results": {"notes": ["Every transition is moved up by 2.20 eV, which makes the least direct gap 6.76 eV, as in HSE06. That is also its band gap.", "The transition across r²SCAN's least direct gap, at Γ, is weak: its Kane energy 2|p|²/m is 0.01 eV, as a mean over polarisations (0.01 along a, 0.02 along b and 0.01 along c). That is summed over the 4 transitions within about 0.03 eV of the lowest. The first transition at that point whose mean Kane energy is 1 eV or more lies 2.40 eV higher.", "The polarisations' onsets lie close together: their spread, from where one reaches 1 per μm to where all do, is 0.04 eV.", "Up to 14 eV, the mean ε₂, smoothed, has peaks of 4.7 at 9.9 eV and 1.7 at 12.1 eV.", "The remaining notes are on the crystal's structure and ground state.", "The magnetic order is undecided, since the lowest states are too close to rank with confidence.", "The gap depends on the order: in r²SCAN and on the same k-points, another state, with opposed spins and no net moment, has a gap that is 0.06 eV wider."]}, "run_times": {"this_property": ["HSE06 single point with band energies (32 atoms, 18 k-points, bands at 5 k-points, spin-polarised): 2.2 min on 16 vCPUs (AMD EPYC).", "r²SCAN single point with independent-particle optics, 2 runs (32 atoms, 108 k-points, spin-polarised): 90 s (1 k-point for the optics, 81 empty bands) and 17 min (111 empty bands) on 16 vCPUs (AMD EPYC).", "Together these used 5.5 vCPU-hours."]}}